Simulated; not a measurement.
{"formula": "Ta2BC", "space_group": "Cmcm", "property": "Bader charges", "method": {"name": "r²SCAN, with Bader's analysis of the density", "program": "our DFT code", "known_error": "In our tests on over 100 crystals, our DFT code's and VASP's mean charges of an element differed by 0.01 e in the median, and by about 0.3 e at most, in perchlorates, where our DFT code's match a calculation with all the electrons."}, "notes": ["Sites are numbered by element in the order of the structure's list, and are given only where an element's atoms differ by 0.05 e or more.", "A Bader charge is not an oxidation state: in a salt it's usually smaller, and in an alloy it also counts how the atoms share the space.", "Our own script averages the atoms' charges, and gives any maximum of the density on a bond between two like atoms of a non-metal or metalloid to those atoms.", "Electrons between the atoms, as in an electride, count as an atom's unless the density has a maximum there.", "The values leave out spin–orbit coupling."], "values": {"mean_charges_e": {"Ta": 1.58, "B": -1.13, "C": -2.03}, "charges_of_unlike_sites_e": {"Ta1": 1.38, "Ta2": 1.78}, "mean_basin_volumes_Å3": {"Ta": 12.1, "B": 9.8, "C": 11.3}}, "structure": {"cell": {"a": 3.209, "b": 18.002, "c": 3.134}, "sites": [["Ta", "4c", 0, 0.0719, 0.25], ["Ta", "4c", 0, 0.3088, 0.25], ["B", "4c", 0, 0.4728, 0.25], ["C", "4c", 0, 0.1898, 0.25]], "relaxed_in": "r²SCAN", "starting_structure": "a calculated one from the Alexandria database"}, "ground_state": {"method": "r²SCAN", "program": "our DFT code", "energy_above_hull_meV_per_atom": 46, "magnetic_order": "none"}, "run_times": {"this_property": ["Our DFT code, r²SCAN single point with Bader charges (8 atoms, 960 k-points): 22 s on 4 vCPUs (AMD EPYC)."]}}